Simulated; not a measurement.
{"formula": "PdIrTe4", "space_group": "P2/m", "property": "plasma frequency and Fermi velocity", "method": {"name": "r²SCAN+rVV10", "program": "The DFT code and BoltzTraP2 26.3.1", "known_error": "In our tests on 28 metals, its plasma frequencies missed the measured ones by 13% in the median and were mostly too high, most of all in the magnets Fe and FeSn, at 1.7 and 2.6 times the measured."}, "notes": ["BoltzTraP2 interpolated the bands from 2771 irreducible k-points. The sums over the Fermi surface are at 300 K, without spin–orbit coupling. The plasma frequency is Drude's, unscreened. All electrons are taken to have one mean free path λ, which isn't calculated. Correlations that make electrons heavier are left out."], "caution": "The crystal's structure or ground state is in some doubt; see the notes after the results.", "structure": {"cell": {"a": 5.288, "b": 4.011, "c": 8.646, "beta": 126.52}, "sites": [["Pd", "1a", 0, 0, 0], ["Ir", "1h", 0.5, 0.5, 0.5], ["Te", "2m", 0.0891, 0, 0.3502], ["Te", "2n", 0.4162, 0.5, 0.1667]], "relaxed_in": "r²SCAN+rVV10", "starting_structure": "a calculated one from the Alexandria database"}, "values": {"plasma_frequency_eV": 4.1, "rms_fermi_velocity_1e5_m_per_s": 7.12, "resistivity_times_mean_free_path_1e-16_ohm_m2": 22.0, "lowest_plasma_frequency_eV": 3.24, "highest_plasma_frequency_eV": 4.73, "resistivity_times_mean_free_path_along_best_axis_1e-16_ohm_m2": 16.5, "resistivity_times_mean_free_path_along_worst_axis_1e-16_ohm_m2": 33.5}, "ground_state": {"method": "r²SCAN+rVV10", "program": "dft", "energy_above_hull_meV_per_atom": 1, "magnetic_order": "none"}, "notes_on_the_results": {"notes": ["The plasma frequency is 4.73 eV at 17° from c, 4.20 along b and 3.24 at 17° from the normal to the bc plane, with a root mean square of 4.10. On their own k-mesh, these sums have 0.31 states per eV and atom at the Fermi level.", "The resistivity times λ is 16.5 × 10⁻¹⁶ Ω m² at 15° from c, 21.9 along b and 33.5 at 15° from the normal to the bc plane, with a harmonic mean of 22.0.", "The remaining notes are on the crystal's structure and ground state.", "The crystal's relaxation moved far from the starting structure."]}, "run_times": {"this_property": ["r²SCAN+rVV10 single point with band energies, 8 runs (6 atoms, 320 k-points): from 10 s (bands at 140 k-points) to 23 s (bands at 1,024 k-points) on 16 vCPUs, summing to 2.0 min.", "BoltzTraP2, band interpolation and Boltzmann transport, 4 runs (6 atoms, 4 bands): from 7 s (140 irreducible k-points) to 39 s (2,771 irreducible k-points) on 4 vCPUs (AMD EPYC), summing to 64 s.", "Together these used 37 vCPU-minutes."]}}